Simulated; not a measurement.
{"formula": "BaNiO3", "space_group": "P6_3/mmc", "property": "point defect", "of": {"defect": "Cl on O's site"}, "method": {"name": "r²SCAN supercell at one k-point, searched from several starting structures in PBEsol, relaxed in VASP, given its energies by single points in our DFT code, corrected for its size, and set against HSE06's band edges", "program": "VASP 6.6.1 for the supercells' structures, with our DFT code for their energies, our DFT code for the band edges and the permittivity, and pydefect 0.10.1 for the correction", "known_error": "Twenty donors' levels were 0.15 eV from measured ones on average, but the seven deeper than 0.1 eV were 0.4 off and the worst 1.4; formation energies were 0.5 eV off for Schottky and Frenkel pairs, nearly all in halides, and a like calculation of neutral oxygen vacancies was 0.8 eV off. All those tests but the oxygen vacancies' had VASP's energies for the supercells, and not our DFT code's. The cells weren't relaxed again in our DFT code, which would usually change the energies only slightly. A capture's relaxation and emission peak are more sensitive to that."}, "notes": ["Charges from +1 to −1 were calculated, in a supercell of 60 atoms whose images lie 9.6 Å apart. There, at one mean-value k-point, away from Γ, VASP relaxed eleven defect structures with PBEsol, and then, with r²SCAN, the best at each charge that the defect held. A relaxation stops, often at its first step in the second functional, once it is predicted to gain under 4 meV more in the first or 8 meV in the second, and that gain is counted. One that runs out of steps may have up to 50 meV left. The size correction (after Kumagai and Oba) uses a static permittivity of 12 to 103 by axis.", "The remaining notes are on the crystal's structure and ground state.", "The gap in r²SCAN is typically 20 to 30% too narrow, by our tests."], "caution": "Some of these results are doubtful; see the notes after them.", "values": {"host_band_gap_eV": 3.25, "stable_charges": [1, 0], "further_charges_may_be_stable": true, "transition_levels": [{"charges": "+1/0", "above_valence_band_eV": 2.01, "below_conduction_band_eV": 1.24}], "formation_energy_with_fermi_level_at_valence_band_top_eV": {"+1": 0.16, "0": 2.17}, "formation_energy_with_fermi_level_in_mid_gap_eV": 1.78, "growth_for_these_energies": {"favours_the_defect": "most", "chemical_potentials_from_elements_at_0_K_eV": {"Cl": -1.8, "O": -1.1}, "in_equilibrium_with": ["solid BaCl₂ from the Materials Project", "solid NiO from the Materials Project"]}, "unpaired_electrons": {"+1": 0, "0": 1}, "capture_of_a_carrier": {"charge_before": 0, "captures": "hole", "zero_phonon_line_eV": 2.01, "relaxation_energy_eV": 0.58, "mean_phonon_energy_meV": 57, "huang_rhys_factor": null, "classical_barrier_to_nonradiative_capture_eV": null, "emission_peak_if_radiative_eV": 1.43, "emission_width_at_300_K_eV": 0.48}}, "structure": {"cell": {"a": 5.65, "c": 4.779}, "sites": [["Ba", "2c", "1/3", "2/3", 0.25], ["Ni", "2a", 0, 0, 0], ["O", "6h", 0.8533, 0.7066, 0.25]], "relaxed_in": "r²SCAN", "starting_structure": "a calculated one from the Materials Project"}, "ground_state": {"method": "r²SCAN", "program": "our DFT code", "energy_above_hull_meV_per_atom": 0, "magnetic_order": "none"}, "notes_on_the_results": {"notes": ["Aligned by the mean electrostatic potential, HSE06's valence-band top lies 1.19 eV below r²SCAN's, and its conduction-band bottom 0.45 eV above r²SCAN's, whose gap is 1.61 eV with the supercell's settings. Unless it is said below, a deep level stays put while those edges move, so its depth changes by that edge's shift.", "The formation energies and levels are from single points in our DFT code with r²SCAN, at the same k-point, on the structures that VASP relaxed: the perfect cell's and the defect's at charges of +1, 0 and −1. The elements' energies are our DFT code's too, as the chemical potentials are. The structures, the spins, the orbitals that decide which states count and the relaxation that follows a capture are VASP's. So are r²SCAN's own gap and band edges above.", "At a charge of +1, it has 2 Ni at 2.27 Å and 4 Ba at 2.99 to 3.03 Å, where O had 2 Ni at 1.87 Å and 4 Ba at 2.83 to 3.01 Å, and lies 0.4 Å off the site. At a charge of 0, with one unpaired electron and 72% of the atoms' spin on two Ni, it has 2 Ni at 2.30 Å, 2 O at 2.78 Å and 4 Ba at 2.98 to 3.02 Å, where O had 2 Ni at 1.87 Å and 4 Ba at 2.83 to 3.01 Å, and lies 0.5 Å off the site. At a charge of −1, with two unpaired electrons and 71% of the atoms' spin on two Ni, it has 2 Ni at 2.44 Å, 2 O at 2.72 Å and 4 Ba at 2.95 Å, where O had 2 Ni at 1.87 Å and 4 Ba at 2.83 to 3.01 Å, and lies 0.6 Å off the site.", "At a charge of 0 the defect can capture a hole from the valence-band top, which frees 2.01 eV. The atoms then move, by 1.7 amu^½ Å in mass-weighted distance, and give 0.58 eV to phonons, so the emission peaks at 1.43 eV. Of that relaxation, 0.30 eV is the correction for the cell's size, mostly for the ions' polarisation beyond it. The motion and its forces are only those within the cell. By the forces that set off that motion, the phonons' mean energy is 57 meV. That makes the band 0.43 eV wide at half its height in the cold, and 0.48 eV at 300 K. The classical barrier to capture and the Huang–Rhys factor are too sensitive to the small forces that were left on the initial structure to be given. Any error in HSE06's gap passes into these energies. Stiff modes rule the phonons' mean energy, so a Huang–Rhys factor made from it would be a lower bound. In our tests in GaN, this method's emission peaks were 0.15 to 0.9 eV too low.", "At a charge of −1, but for the move of the conduction-band bottom to HSE06's, electrons are bound hardly more deeply than in the perfect crystal, if at all, and may lie on the host. So that charge isn't counted. Whether a charge more negative than 0 is stable isn't known, since that turns on an energy that this method can't give.", "These numbers aren't settled, and are only for information. With the Fermi level at the valence-band top, the formation energy came out at 4.30 eV at a charge of −1. Counted from the valence-band top, the runs put the level (0/−1) at 2.13 eV.", "Cl₂ and O₂ are taken as no richer than at 1000 K and 1 bar, and all else is at 0 K. The supercell's shape and volume were held, and the strain around this Cl reaches its images, so the formation energies may be too high or too low.", "Each charge's spin was chosen at a k-point that splits degenerate levels, and in PBEsol unless another came close there, so a higher one may be the true one. Only the nearest neighbours are listed, so longer bonds may be left out. The host's Ni may turn high-spin beside a defect, which wasn't sought, so lower states may have been missed. In such a compound of Ni, HSE06's gap may be too wide as well as too narrow, and the levels' depths err with it. The edges' error also passes into the formation energies of charged states, and of those with a shallow or localised carrier.", "The remaining notes are on the crystal's structure and ground state.", "The crystal's relaxation began in space group P6_3mc with 10 atoms in the primitive cell, and ended within 0.03 Å of the higher symmetry of space group P6_3/mmc."]}, "run_times": {"this_property": ["Our DFT code, r²SCAN single point, 5 runs: from 7 s (10 atoms, 80 k-points) to 45 s (60 atoms, 1 k-point) on 4 vCPUs, summing to 2.3 min.", "Our DFT code, HSE06 single point with band energies (10 atoms, 80 k-points, bands at 2 k-points): 26 s on 16 vCPUs (AMD EPYC).", "Our DFT code, r²SCAN single point with band energies (10 atoms, 150 k-points, bands at 4 k-points): 11 s on 4 vCPUs (AMD EPYC).", "Our DFT code, r²SCAN DFPT Γ-point phonons, permittivity and Born charges with their ground state (10 atoms, 150 k-points, further k-points of its own for the field's response): 18 s on 16 vCPUs (AMD EPYC).", "Our DFT code, r²SCAN DFPT Γ-point phonons with their ground state (10 atoms, 576 k-points): 32 s on 16 vCPUs (AMD EPYC).", "pydefect, finite-size charge corrections, 12 runs: 2 to 3 s each on 4 vCPUs (AMD EPYC), summing to 33 s.", "Its runs, timed or not, include those on the perfect crystal, and any on an element, but not those behind its hull of competing phases."]}}